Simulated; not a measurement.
{"formula": "Ca4Au5Ge2", "space_group": "P2/m", "property": "Mössbauer parameters", "of": {"nucleus": "197Au"}, "method": {"name": "r²SCAN", "program": "dft", "known_error": "Those of linear gold(I) were 11 to 38% too small, and those of square-planar gold(III) up to 1.9 mm/s off, most of all where the measured one is near zero."}, "notes": ["Spin–orbit coupling is left out, which can move the gradients at and beside Au. In our tests it moved some heavy elements' by next to nothing, and Bi's in Bi₂Se₃ by over half.", "The line was fitted to shifts from −1.47 to +2.45 mm/s, so one outside that range may be further off."], "structure": {"cell": {"a": 7.045, "b": 4.158, "c": 8.493, "beta": 94.26}, "sites": [["Ca", "2m", 0.2488, 0, 0.5911], ["Ca", "2m", 0.2828, 0, 0.1229], ["Au", "1b", 0, 0.5, 0], ["Au", "2n", 0.0513, 0.5, 0.3345], ["Au", "2n", 0.3454, 0.5, 0.8602], ["Ge", "2n", 0.4248, 0.5, 0.3658]], "relaxed_in": "r²SCAN", "starting_structure": "a calculated one from the Alexandria database"}, "values": {"sites": {"Au1": {"isomer_shift_mm_per_s": null, "quadrupole_splitting_mm_per_s": 4.48, "Vzz_1e21_V_per_m2": 39.7, "asymmetry": 0.63, "Vzz_axis": "along b"}, "Au2": {"isomer_shift_mm_per_s": null, "quadrupole_splitting_mm_per_s": 3.86, "Vzz_1e21_V_per_m2": 36.4, "asymmetry": 0.08, "Vzz_axis": "along b"}, "Au3": {"isomer_shift_mm_per_s": null, "quadrupole_splitting_mm_per_s": 4.2, "Vzz_1e21_V_per_m2": 36.5, "asymmetry": 0.73, "Vzz_axis": "along b"}}}, "ground_state": {"method": "r²SCAN", "program": "dft", "energy_above_hull_meV_per_atom": 91, "magnetic_order": "none"}, "notes_on_the_results": {"notes": ["The parameters are for atoms at rest. Velocities are for the γ ray of 77.3 keV. The splitting has the sign of eQVzz, for the ground level's tabulated quadrupole moment Q of +547 mb (Stone, IAEA, INDC(NDS)-0833, 2021). A site's number counts its element's sites in the structure's order.", "At Au1 the isomer shift comes out as +4.69 mm/s.", "At Au2 the isomer shift comes out as +4.09 mm/s.", "At Au3 the isomer shift comes out as +4.27 mm/s.", "By Löwdin's projections in the DFT code, Au1's d orbitals hold 9.69 electrons, and dxy + dx²−y² − (dxz + dyz)/2 − dz² is −0.03, with z along the axis of Vzz; Au2's d orbitals hold 9.69 electrons, and dxy + dx²−y² − (dxz + dyz)/2 − dz² is −0.02, with z along the axis of Vzz; Au3's d orbitals hold 9.68 electrons, and dxy + dx²−y² − (dxz + dyz)/2 − dz² is −0.03, with z along the axis of Vzz. These counts move charge from anions to cations, so they compare only between sites with like neighbours, and to about 0.03 electron. A positive imbalance makes Vzz more positive, but uneven p orbitals, which aren't counted, often outweigh it.", "The isomer shift is against a source in Pt, from the density at the nucleus by a straight line that is fitted to the measured shifts of 12 sites. It misses those by nearly a fifth of their range, so the shift isn't given as a value."]}, "run_times": {"this_property": ["r²SCAN single point with electric field gradients (11 atoms, 720 k-points): 3.3 min on 4 vCPUs (Intel Xeon).", "r²SCAN single point with electric field gradients on a coarser k-mesh as a check (11 atoms, 336 k-points): 51 s on 4 vCPUs (Intel Xeon).", "r²SCAN single point (11 atoms, 336 k-points): 28 s on 16 vCPUs (Intel Xeon).", "Together these used 24 vCPU-minutes."]}}